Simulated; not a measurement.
{"formula": "BaAgSeF", "space_group": "P4/nmm", "property": "band gap", "method": {"name": "HSE06, without phonons or spin–orbit coupling, but for the values that name the coupling", "program": "dft", "known_error": "In our tests on 80 compounds of Cu or Ag, HSE06 missed the measured gap by 0.35 eV on average, and was usually too narrow."}, "structure": {"origin_choice": 2, "cell": {"a": 4.354, "c": 9.489}, "sites": [["Ag", "2a", 0.75, 0.25, 0], ["Ba", "2c", 0.25, 0.25, 0.3411], ["Se", "2c", 0.25, 0.25, 0.8185], ["F", "2b", 0.75, 0.25, 0.5]], "relaxed_in": "r²SCAN", "starting_structure": "a calculated one from the Materials Project"}, "values": {"band_gap_eV": 2.27, "gap_type": "direct", "valence_top_at": "Γ", "conduction_bottom_at": "Γ", "least_direct_gap_eV": 2.27, "band_gap_with_spin_orbit_eV": 2.19}, "ground_state": {"method": "r²SCAN", "program": "dft", "energy_above_hull_meV_per_atom": 0, "band_gap_eV": 1.75, "magnetic_order": "none"}, "notes_on_the_results": {"notes": ["The gap with spin–orbit coupling is HSE06's, less the 0.08 eV that the coupling takes from the gap in r²SCAN on this structure."]}, "run_times": {"this_property": ["HSE06 single point (8 atoms, 64 k-points): 13 s on 16 vCPUs (AMD EPYC).", "r²SCAN+SOC single point with band energies (8 atoms, 64 k-points, with a search for the band edges): 57 s on 16 vCPUs (AMD EPYC).", "Together these used 19 vCPU-minutes.", "Of these, the runs added for a study of the band edges with spin–orbit coupling used 15 vCPU-minutes."]}}